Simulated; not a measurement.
{"formula": "LuIr", "space_group": "Pm-3m", "property": "relaxed structure and ground state", "method": {"name": "r²SCAN+rVV10", "program": "dft", "spin_orbit_shift_from": {"band gap": "r²SCAN+rVV10+SOC", "formation energy": "r²SCAN+rVV10+SOC"}, "in_general": "The crystal is relaxed with density functional theory in a plane-wave PAW code, using r²SCAN+rVV10, with spin. That is r²SCAN, a meta-GGA functional, with the nonlocal rVV10 term for dispersion forces. DFT starts from a learned potential's guess (PET-MAD or PET-OMat) where that lies near the starting structure, and from the starting structure too where the guess goes far. A few collinear magnetic orders are tried wherever a moment survives, and the relaxation keeps the starting symmetry unless such an order lowers it. All this is at 0 K, for perfectly ordered crystals, without zero-point energy, spin–orbit coupling or a Hubbard U."}, "structure": {"cell": {"a": 3.321}, "sites": [["Lu", "1a", 0, 0, 0], ["Ir", "1b", 0.5, 0.5, 0.5]], "relaxed_in": "r²SCAN+rVV10", "starting_structure": "a measured one from the Crystallography Open Database", "before_relaxation": {"space_group": "Pm-3m", "cell": {"a": 3.332}, "sites": [["Lu", "1a", 0, 0, 0], ["Ir", "1b", 0.5, 0.5, 0.5]]}}, "values": {"volume_Å3_per_atom": 18.31, "density_g_per_cm3": 16.65, "formation_energy_eV_per_atom": -1.01, "cohesive_energy_eV_per_atom": 7.1, "band_gap_eV": 0.0, "formation_energy_with_spin_orbit_eV_per_atom": -1.004, "band_gap_with_spin_orbit_eV": 0.0, "magnetic_order": "none"}, "measured": ["Measured at an unlisted temperature: a = 3.332 Å (Dwight et al., Acta Crystallographica 18, 835, 1965; COD 2310895). The relaxed volume is 1.0% smaller."], "notes_on_the_results": {"notes": ["Relaxed LuIr: space group Pm-3m, 2 atoms in the primitive cell, 18.31 Å³ per atom, 16.65 g/cm³", "Neighbours: Lu has 8 Ir at 2.88 Å and 6 Lu at 3.32 Å. Ir has 8 Lu at 2.88 Å and 6 Ir at 3.32 Å.", "Formation energy: −1.010 eV per atom, from hcp Lu (space group P6_3/mmc, ferromagnetic in r²SCAN+rVV10, unlike the real metal; the moments lower it by about 25 meV per atom) and fcc Ir (space group Fm-3m).", "Cohesive energy: 7.10 eV per atom, from free atoms. The elements' own are Lu 4.59, Ir 7.60. The calculated values leave out spin–orbit coupling, which lowers the cohesive energy of this crystal by 0.44 eV per atom, to 6.66. That estimate combines the change in its formation energy with those in the elements' own cohesive energies.", "Magnetism: no moments. Weak ones appear on a coarse mesh of k-points, but not on the finest.", "Band gap (r²SCAN+rVV10): none, so it is a metal. The density of states at the Fermi level, averaged over about 0.1 eV, is 0.30 per eV per atom.", "In r²SCAN+rVV10 it is a metal with spin–orbit coupling and without it. The coupling lowers the density of states at the Fermi level by 0.02 per eV per atom, to 0.28.", "In r²SCAN+rVV10 the coupling raises the formation energy by 0.006 eV per atom, to −1.004."]}, "run_times": {"this_calculation": ["r²SCAN+rVV10 single point, 4 runs (2 atoms): from 2 s (1,458 k-points, light settings) to 4 s (1,458 k-points, spin-polarised, light settings) on 4 vCPUs (AMD EPYC), summing to 14 s.", "r²SCAN+rVV10 relaxation, 3 runs (2 atoms): from 17 s (5,488 k-points, 4 steps) to 71 s (2,916 k-points, spin-polarised, 5 steps) on 4 vCPUs, summing to 2.5 min.", "r²SCAN+rVV10 relaxation, 2 runs (2 atoms, 5,488 k-points, spin-polarised, 4 steps): 12 to 31 s each on 16 vCPUs.", "r²SCAN+rVV10 single point with band energies (2 atoms, 1,372 k-points, bands at 204 k-points): 6 s on 4 vCPUs (AMD EPYC).", "r²SCAN+rVV10 single point with density of states (2 atoms, 3,456 k-points): 5 s on 4 vCPUs (AMD EPYC).", "r²SCAN+rVV10+SOC single point with density of states (2 atoms, 3,456 k-points): 26 s on 4 vCPUs (AMD EPYC).", "Together these used 25 vCPU-minutes."]}}